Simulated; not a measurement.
{"material": "amorphous SiO₂/largely crystalline HfO₂ with an oxide layer of 75% Tc and 25% Ba", "family": "dipole layers between amorphous silica and largely crystalline hafnia", "design": {"dopant": "Tc", "codopant": "Ba", "share": 25}, "added_cations_1e14_per_cm2": {"Ba": 1.81, "Tc": 5.44}, "method": "Learned potentials made this structure. NEP89 quenched the two films, and PET-MAD relaxed them, and then, with every mass set to 25 u, melted the middle of the stack at 5000 K, held it at 3200 K for 4.5 ps, cooled it to 1400 K in 9 ps and then to 100 K, and relaxed it. r²SCAN at 500 eV (PAW, Γ point, dipole correction) then relaxed it for up to 12 steps, towards 0.12 eV/Å. Atoms tagged 0 stayed where the potentials put them, and those tagged 2 moved as one body. The undoped stacks' and crystalline oxides' values were calculated beforehand in the DFT code, with the same PAW files. A threshold shift is the vacuum step of a blank, which is the same stack with a layer of HfO₂, less this stack's. In trials with Tc alone, no chain of bonds joined the silica to the hafnia in 8 of 11 cells. The shift of such a cell is that of two separate faces with the oxide between them, and not of a bonded gate stack.", "check_against_measurements": "This method missed its check: for six elements, differences between mean shifts were 0.32 V off, where 0.25 was allowed and predicting no change gives 0.44. That supports a large change's direction, and not its size. The other quantities are unchecked. No measured shift was compared for Ba. No measured shift was compared for Tc.", "limits": "There is no silicon channel, gate metal or fixed charge, and the layer was put at the interface by hand. The potentials have no explicit long-range electrostatics. PET-MAD's energies favour large dipoles more than r²SCAN's do, so it probably exaggerates differences between layers. The slab's free faces can set its gap. The melt's height is fixed by an assumed volume for each oxide, which the added thickness mostly repeats.", "note": "This is one small glass. Its step scatters from glass to glass by 0.6 to 1.2 V, depending on the layer, so only the mean of many is a prediction. A state's shares are as the DFT code divides it among the atoms, and another division would give other shares.", "zero_of_the_shifts": "The blank only adds HfO₂ to HfO₂, which should shift nothing, yet its vacuum step lies 0.26 ± 0.05 V from that of the stack with no layer, for an unknown cause. So the zero of these shifts is unsure by about that much, and those from the blank were mostly more negative than the measured ones.", "r2SCAN": {"vacuum_step_hafnia_less_silica_eV": 0.047, "slab_gap_eV": 0.765, "highest_filled_state_shares": {"O": 0.95, "Si": 0.0, "Hf": 0.05, "Tc": 0.0, "Ba": 0.0}, "lowest_empty_state_shares": {"O": 0.47, "Si": 0.02, "Hf": 0.0, "Tc": 0.52, "Ba": 0.0}, "threshold_shift_V": -1.591, "largest_force_left_eV_per_angstrom": 0.121, "dopants": {"Ba": {"effective_coordination_number": 6.79, "oxygen_bond_angstrom": 2.724, "share_of_its_oxygens_on_Si": 0.0, "share_of_its_oxygens_on_Hf": 0.71}, "Tc": {"effective_coordination_number": 3.96, "oxygen_bond_angstrom": 1.719, "share_of_its_oxygens_on_Si": 0.16, "share_of_its_oxygens_on_Hf": 0.24}}, "Si_O_Si_bridges": 46, "oxygens_on_one_Si": 4, "O_O_bonds": 0}, "structure_from_the_learned_potentials": {"cell_angstrom": [10.5, 10.5, 32.0], "elements": "O Si Si Si O O O Si O O O O O O O Si O O Si Si O O Si O O Si O O Si O Si O Si O Si O O O Si O O O O O Si Si O O O Si O O O O Si O O Si O O O O O Si O Si O Si Si Si O O O O O Hf O Hf O O Hf Hf Hf Hf Hf O O O Hf O O O O Hf O Hf O O O O O O O O O O O O O Hf O Hf Hf O Hf Hf O O O O Hf Hf O O O Hf O O Hf O Hf Hf Hf O O O Hf O O O O Hf O O O O O O O Tc Ba O O O O O Tc O Tc O O O Tc O O O O O O Tc O O Tc Ba O", "tags": "1110101001101010110001001000111010000111111011110110101010000101001110101111211111112121212222212212122212221221222111112111222111222211221221211111111111111111111111111111111", "positions_angstrom": [[6.024, 4.549, 17.792], [6.128, 9.455, 10.459], [1.48, 7.278, 12.397], [6.634, 8.382, 7.593], [5.736, 2.089, 12.888], [3.826, 2.789, 8.908], [7.202, 9.162, 11.628], [9.465, 2.589, 8.36], [0.504, 2.255, 7.897], [7.797, 7.03, 13.146], [0.858, 7.684, 10.931], [0.215, 10.23, 7.854], [4.819, 8.552, 10.825], [9.564, 5.928, 6.173], [5.725, 0.52, 10.671], [0.152, 10.073, 6.219], [0.474, 3.211, 11.819], [7.255, 3.666, 11.319], [8.408, 1.641, 5.924], [4.251, 2.934, 7.368], [5.741, 6.997, 7.595], [5.108, 1.632, 19.099], [5.97, 5.375, 7.515], [7.142, 5.053, 6.452], [6.323, 6.127, 11.246], [5.689, 0.572, 6.186], [8.088, 7.968, 7.049], [10.138, 7.206, 8.484], [10.469, 1.884, 11.003], [1.612, 5.646, 12.365], [6.242, 4.682, 10.538], [8.391, 1.663, 7.558], [3.613, 3.164, 10.435], [6.766, 9.087, 9.035], [2.854, 0.858, 6.231], [1.548, 0.157, 5.559], [4.211, 0.313, 5.516], [1.079, 1.034, 10.115], [10.214, 6.907, 10.055], [6.364, 4.753, 13.504], [4.782, 4.137, 10.932], [9.518, 8.966, 12.673], [2.302, 4.078, 10.36], [4.683, 4.481, 7.069], [8.331, 8.098, 12.033], [4.37, 8.544, 12.4], [5.211, 7.392, 13.231], [9.335, 2.315, 9.935], [3.076, 2.492, 6.306], [6.846, 3.284, 12.862], [10.49, 5.324, 10.3], [6.43, 4.784, 8.951], [8.799, 7.335, 10.69], [9.149, 4.119, 7.964], [6.37, 6.291, 12.873], [2.651, 0.53, 7.842], [2.84, 8.106, 12.545], [9.586, 7.378, 6.95], [9.504, 0.503, 5.525], [8.792, 3.213, 5.525], [6.974, 1.133, 5.335], [3.597, 1.86, 11.417], [6.045, 9.573, 6.68], [4.884, 1.019, 11.994], [5.433, 1.809, 7.222], [8.686, 4.574, 6.47], [9.79, 1.06, 12.204], [9.263, 1.482, 13.681], [1.084, 4.601, 11.242], [1.196, 0.878, 8.475], [8.135, 2.642, 13.627], [10.424, 8.464, 6.053], [6.606, 0.168, 20.949], [1.386, 5.09, 22.488], [1.153, 10.344, 22.351], [10.12, 3.935, 22.508], [10.155, 1.231, 24.85], [3.105, 9.185, 22.476], [3.19, 2.715, 20.944], [10.172, 2.377, 21.034], [8.262, 1.39, 21.288], [1.6, 1.452, 21.26], [10.153, 8.981, 22.541], [6.62, 4.071, 22.574], [6.655, 5.01, 26.238], [4.833, 2.616, 22.991], [4.907, 8.962, 26.603], [6.717, 7.882, 21.046], [4.907, 7.594, 25.132], [4.935, 6.932, 19.06], [3.151, 3.76, 24.652], [6.655, 6.478, 24.844], [10.159, 3.76, 24.656], [10.155, 5.009, 26.241], [3.153, 1.231, 24.847], [8.35, 6.489, 21.271], [4.902, 3.713, 26.603], [1.408, 8.959, 26.604], [6.528, 1.806, 16.702], [10.154, 6.479, 24.848], [4.886, 7.88, 22.938], [1.407, 3.712, 26.615], [1.404, 0.902, 26.665], [8.405, 0.905, 26.664], [10.165, 7.666, 21.008], [8.402, 6.157, 26.662], [6.662, 3.758, 24.655], [4.906, 0.903, 26.657], [6.606, 5.38, 20.979], [4.906, 2.344, 25.131], [6.663, 9.007, 24.649], [4.951, 6.649, 21.274], [1.405, 7.594, 25.13], [1.404, 6.155, 26.662], [8.406, 7.596, 25.13], [3.208, 4.069, 22.522], [8.386, 5.138, 22.826], [1.42, 5.599, 19.175], [0.973, 9.942, 14.928], [9.494, 10.282, 20.163], [10.155, 10.256, 26.236], [1.434, 6.418, 20.898], [1.401, 7.902, 23.04], [8.436, 2.59, 22.978], [3.157, 6.48, 24.848], [6.658, 10.259, 26.234], [10.157, 9.008, 24.648], [4.921, 10.359, 22.791], [6.675, 9.253, 22.491], [8.403, 7.797, 22.978], [1.404, 2.346, 25.139], [8.407, 2.348, 25.137], [3.154, 10.255, 26.234], [8.41, 3.714, 26.614], [9.887, 5.118, 20.874], [1.189, 1.09, 19.133], [3.154, 5.008, 26.239], [6.659, 1.23, 24.845], [4.917, 5.195, 22.855], [4.907, 6.156, 26.665], [8.409, 8.962, 26.605], [4.919, 1.32, 21.365], [3.154, 9.007, 24.647], [6.745, 10.03, 18.144], [0.48, 4.927, 14.965], [0.653, 7.584, 13.761], [2.612, 3.403, 14.217], [8.527, 10.338, 22.587], [1.458, 2.595, 22.966], [4.127, 7.796, 17.715], [10.171, 3.855, 18.693], [8.211, 6.067, 18.838], [0.662, 8.827, 18.48], [3.071, 7.812, 21.027], [8.027, 1.864, 19.089], [3.23, 9.108, 18.284], [1.184, 3.419, 15.091], [3.403, 5.327, 20.899], [7.432, 5.448, 17.395], [9.652, 0.304, 17.342], [5.183, 8.392, 16.551], [1.563, 3.16, 16.762], [10.492, 10.339, 18.724], [9.416, 8.252, 15.715], [8.951, 0.119, 14.473], [0.031, 2.15, 14.526], [8.539, 4.338, 16.687], [4.511, 10.146, 12.832], [7.071, 6.632, 16.267], [6.597, 1.193, 18.262], [3.139, 6.608, 16.962], [3.215, 0.182, 21.023], [10.142, 9.045, 14.448], [3.541, 4.292, 18.533], [6.622, 2.643, 21.177]]}, "structure_after_r2SCAN": {"cell_angstrom": [10.5, 10.5, 32.0], "elements": "O Si Si Si O O O Si O O O O O O O Si O O Si Si O O Si O O Si O O Si O Si O Si O Si O O O Si O O O O O Si Si O O O Si O O O O Si O O Si O O O O O Si O Si O Si Si Si O O O O O Hf O Hf O O Hf Hf Hf Hf Hf O O O Hf O O O O Hf O Hf O O O O O O O O O O O O O Hf O Hf Hf O Hf Hf O O O O Hf Hf O O O Hf O O Hf O Hf Hf Hf O O O Hf O O O O Hf O O O O O O O Tc Ba O O O O O Tc O Tc O O O Tc O O O O O O Tc O O Tc Ba O", "tags": "1110101001101010110001001000111010000111111011110110101010000101001110101111211111112121212222212212122212221221222111112111222111222211221221211111111111111111111111111111111", "positions_angstrom": [[5.661, 4.648, 17.527], [6.126, 9.461, 10.457], [1.491, 7.264, 12.379], [6.634, 8.382, 7.593], [5.702, 2.091, 12.88], [3.826, 2.789, 8.908], [7.19, 9.168, 11.633], [9.465, 2.589, 8.36], [0.504, 2.255, 7.897], [7.802, 7.03, 13.141], [0.858, 7.672, 10.923], [0.215, 10.23, 7.854], [4.822, 8.55, 10.808], [9.564, 5.928, 6.173], [5.714, 0.525, 10.661], [0.152, 10.073, 6.219], [0.466, 3.21, 11.806], [7.215, 3.643, 11.307], [8.408, 1.641, 5.924], [4.251, 2.934, 7.368], [5.741, 6.997, 7.595], [4.715, 1.153, 19.37], [5.97, 5.375, 7.515], [7.142, 5.053, 6.452], [6.334, 6.125, 11.243], [5.689, 0.572, 6.186], [8.088, 7.968, 7.049], [10.138, 7.206, 8.484], [10.464, 1.878, 11.002], [1.592, 5.632, 12.364], [6.224, 4.684, 10.537], [8.391, 1.663, 7.558], [3.598, 3.179, 10.428], [6.766, 9.087, 9.035], [2.854, 0.858, 6.231], [1.548, 0.157, 5.559], [4.211, 0.313, 5.516], [1.072, 1.027, 10.112], [10.202, 6.908, 10.056], [6.359, 4.752, 13.489], [4.746, 4.177, 10.918], [9.505, 8.989, 12.666], [2.277, 4.078, 10.336], [4.683, 4.481, 7.069], [8.324, 8.11, 12.039], [4.377, 8.54, 12.384], [5.224, 7.4, 13.216], [9.331, 2.309, 9.932], [3.076, 2.492, 6.306], [6.818, 3.278, 12.858], [10.465, 5.325, 10.303], [6.43, 4.784, 8.951], [8.797, 7.352, 10.693], [9.149, 4.119, 7.964], [6.376, 6.291, 12.872], [2.651, 0.53, 7.842], [2.856, 8.074, 12.512], [9.586, 7.378, 6.95], [9.504, 0.503, 5.525], [8.792, 3.213, 5.525], [6.974, 1.133, 5.335], [3.585, 1.871, 11.4], [6.045, 9.573, 6.68], [4.866, 1.022, 11.979], [5.433, 1.809, 7.222], [8.686, 4.574, 6.47], [9.795, 1.064, 12.212], [9.27, 1.514, 13.682], [1.066, 4.597, 11.232], [1.196, 0.878, 8.475], [8.104, 2.626, 13.61], [10.424, 8.464, 6.053], [6.222, -0.359, 21.224], [0.993, 4.53, 22.783], [0.743, 9.786, 22.586], [9.729, 3.388, 22.798], [9.766, 0.685, 25.146], [2.714, 8.648, 22.768], [2.809, 2.19, 21.237], [9.788, 1.847, 21.301], [7.876, 0.867, 21.543], [1.218, 0.924, 21.553], [9.786, 8.411, 22.853], [6.24, 3.532, 22.875], [6.266, 4.464, 26.535], [4.45, 2.076, 23.285], [4.517, 8.416, 26.899], [6.323, 7.351, 21.338], [4.517, 7.048, 25.429], [4.458, 6.362, 19.389], [2.761, 3.213, 24.949], [6.265, 5.931, 25.14], [9.769, 3.213, 24.952], [9.765, 4.462, 26.538], [2.764, 0.684, 25.144], [7.97, 5.956, 21.572], [4.513, 3.166, 26.9], [1.018, 8.412, 26.901], [6.071, 1.565, 16.984], [9.765, 5.932, 25.145], [4.494, 7.351, 23.237], [1.018, 3.166, 26.912], [1.015, 0.355, 26.962], [8.015, 0.359, 26.96], [9.787, 7.149, 21.28], [8.012, 5.61, 26.958], [6.273, 3.211, 24.952], [4.517, 0.357, 26.954], [6.228, 4.844, 21.27], [4.516, 1.798, 25.428], [6.273, 8.461, 24.946], [4.566, 6.115, 21.606], [1.015, 7.047, 25.426], [1.014, 5.609, 26.959], [8.016, 7.049, 25.427], [2.827, 3.524, 22.833], [8.009, 4.597, 23.12], [1.097, 5.03, 19.478], [1.073, 10.024, 14.765], [9.037, 9.848, 20.206], [9.766, 9.709, 26.532], [1.056, 5.866, 21.2], [1.025, 7.343, 23.331], [8.044, 2.037, 23.256], [2.767, 5.933, 25.144], [6.268, 9.712, 26.531], [9.768, 8.462, 24.945], [4.548, 9.822, 23.079], [6.303, 8.725, 22.772], [8.016, 7.255, 23.267], [1.015, 1.8, 25.435], [8.018, 1.802, 25.433], [2.765, 9.709, 26.531], [8.021, 3.167, 26.91], [9.507, 4.591, 21.162], [0.866, 0.626, 19.405], [2.764, 4.461, 26.536], [6.269, 0.683, 25.141], [4.543, 4.66, 23.165], [4.517, 5.609, 26.962], [8.019, 8.416, 26.902], [4.536, 0.782, 21.662], [2.765, 8.461, 24.944], [6.39, 9.656, 18.239], [0.335, 4.99, 15.123], [0.666, 7.614, 13.738], [2.54, 3.53, 14.464], [8.187, 9.783, 22.778], [1.07, 2.037, 23.258], [3.811, 7.185, 17.945], [9.801, 3.371, 18.966], [7.881, 5.607, 19.063], [0.239, 8.464, 18.499], [2.68, 7.292, 21.319], [7.587, 1.456, 19.34], [2.956, 8.58, 18.346], [1.066, 3.497, 15.255], [3.018, 4.803, 21.234], [7.276, 5.22, 17.464], [9.393, 0.154, 17.498], [5.032, 7.624, 16.872], [1.31, 3.112, 16.912], [10.128, 9.976, 18.859], [9.624, 8.366, 15.768], [9.009, 0.136, 14.487], [0.006, 2.223, 14.52], [8.28, 3.942, 16.886], [4.492, 10.145, 12.806], [7.421, 6.513, 16.405], [6.19, 0.8, 18.474], [2.812, 6.018, 17.175], [2.832, -0.343, 21.329], [10.215, 9.11, 14.416], [3.32, 3.821, 18.885], [6.233, 2.118, 21.462]]}, "run_times": ["melt and quench of 2 cells with the learned potential PET-MAD, 64 runs (175 atoms): 2,248 to 10,662 s each on 4 vCPUs (AMD EPYC, Intel Xeon).", "r²SCAN relaxation, 127 runs (175 atoms): 218 to 2,602 s each on 16 vCPUs (AMD EPYC, Intel Xeon).", "HSE06 single point, 2 runs (175 atoms): 895 to 1,028 s each on 16 vCPUs (AMD EPYC)."]}